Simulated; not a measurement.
{"series": "Ions by the loss of Br from CFClₙBr, in the gas", "what_changes": "the number of Cl ligands, n", "about": "These values are gathered from the members' own records, and the series may have further members that aren't given here. A pair of members is compared in the methods that have both. The methods disagree on it if two put it in opposite orders, each by more than any stated margin, and it's otherwise too close to tell if one is within that margin. Signs are counted likewise. A percentage is null where the mean size is within the margin. Agreement between methods doesn't show that they're right.", "quantities": [{"quantity": "the threshold at 0 K of dissociative attachment, with the electron on what is lost, in eV", "methods_and_checks": ["A threshold is the least energy that an electron has to bring for the parts at rest, with no barrier or resonance calculated, and a negative one means that the step gives out energy. Single points in PySCF, in a triple-zeta basis with diffuse functions (quadruple zeta for CCSD(T)), on ωB97X-D3(BJ) structures, with a shared spin–orbit shift and, unless the value is vertical, zero-point energy. A member may never have been made. Each ion has the lowest form that any start reached. Other isomers weren't searched for, and may lie lower. Thresholds of attachment aren't checked against measurements."], "members": [{"member": "e⁻ + CFBr → CF + Br⁻", "ωB97M-V": -0.58, "PBE0-D3(BJ)": -0.5, "r²SCAN-D4": -0.48, "B2GP-PLYP-D3(BJ)": -0.66, "CCSD(T)": -0.61}, {"member": "e⁻ + CFClBr → CFCl + Br⁻", "ωB97M-V": -1.5, "PBE0-D3(BJ)": -1.12, "r²SCAN-D4": -1.15, "B2GP-PLYP-D3(BJ)": -1.33, "CCSD(T)": -1.49}, {"member": "e⁻ + CFCl2Br → CFCl2 + Br⁻", "ωB97M-V": -0.75, "PBE0-D3(BJ)": -0.84, "r²SCAN-D4": -0.94, "B2GP-PLYP-D3(BJ)": -0.8, "CCSD(T)": -0.75}], "agreement": {"margin": 0.05, "all methods": {"on_each_member's_sign": {"agree": 3, "disagree": 0}, "on_each_pair's_order": {"agree": 3, "disagree": 0}}, "PBE0-D3(BJ) against ωB97M-V": {"on_each_member's_sign": {"agree": 3, "disagree": 0}, "on_each_pair's_order": {"agree": 3, "disagree": 0}, "mean_difference": 0.123, "mean_absolute_difference_as_percent_of_the_mean_size": 19.4, "mean_absolute_difference_in_changes_between_members_as_percent_of_their_mean_size": 51.1}, "r²SCAN-D4 against ωB97M-V": {"on_each_member's_sign": {"agree": 3, "disagree": 0}, "on_each_pair's_order": {"agree": 3, "disagree": 0}, "mean_difference": 0.0867, "mean_absolute_difference_as_percent_of_the_mean_size": 22.6, "mean_absolute_difference_in_changes_between_members_as_percent_of_their_mean_size": 58.7}, "B2GP-PLYP-D3(BJ) against ωB97M-V": {"on_each_member's_sign": {"agree": 3, "disagree": 0}, "on_each_pair's_order": {"agree": 3, "disagree": 0}, "mean_difference": 0.0133, "mean_absolute_difference_as_percent_of_the_mean_size": 10.6, "mean_absolute_difference_in_changes_between_members_as_percent_of_their_mean_size": 27.2}, "CCSD(T) against ωB97M-V": {"on_each_member's_sign": {"agree": 3, "disagree": 0}, "on_each_pair's_order": {"agree": 3, "disagree": 0}, "mean_difference": -0.00667, "mean_absolute_difference_as_percent_of_the_mean_size": 1.4, "mean_absolute_difference_in_changes_between_members_as_percent_of_their_mean_size": 4.3}}}, {"quantity": "the threshold at 0 K of dissociative ionisation, in eV", "methods_and_checks": ["A threshold is the least energy that an electron has to bring for the parts at rest, with no barrier or resonance calculated, and a negative one means that the step gives out energy. Single points in PySCF, in a triple-zeta basis with diffuse functions (quadruple zeta for CCSD(T)), on ωB97X-D3(BJ) structures, with a shared spin–orbit shift and, unless the value is vertical, zero-point energy. A member may never have been made. Each ion has the lowest form that any start reached. Other isomers weren't searched for, and may lie lower. The check that follows covers only the members that are marked as within it. On 16 measured thresholds of dissociative ionisation (of halomethanes, three hydrides and three carbonyls), ωB97M-V is off by a mean of 0.25 eV (2.1%), which passes the limit of 3% that was set beforehand, as do its trends."], "members": [{"member": "e⁻ + CFBr → CF⁺ + Br + 2 e⁻", "note": "It's within the check.", "ωB97M-V": 11.75, "PBE0-D3(BJ)": 12.15, "r²SCAN-D4": 12.29, "B2GP-PLYP-D3(BJ)": 11.81, "CCSD(T)": 11.72}, {"member": "e⁻ + CFClBr → CFCl⁺ + Br + 2 e⁻", "ωB97M-V": 11.86, "PBE0-D3(BJ)": 12.04, "r²SCAN-D4": 12.01, "B2GP-PLYP-D3(BJ)": 11.89, "CCSD(T)": 11.93}, {"member": "e⁻ + CFCl2Br → CFCl2⁺ + Br + 2 e⁻", "note": "It's within the check.", "ωB97M-V": 10.58, "PBE0-D3(BJ)": 10.65, "r²SCAN-D4": 10.61, "B2GP-PLYP-D3(BJ)": 10.61, "CCSD(T)": 10.72}], "agreement": {"margin": 0.05, "all methods": {"on_each_member's_sign": {"agree": 3, "disagree": 0}, "on_each_pair's_order": {"agree": 2, "disagree": 1}}, "PBE0-D3(BJ) against ωB97M-V": {"on_each_member's_sign": {"agree": 3, "disagree": 0}, "on_each_pair's_order": {"agree": 2, "disagree": 1}, "mean_difference": 0.217, "mean_absolute_difference_as_percent_of_the_mean_size": 1.9, "mean_absolute_difference_in_changes_between_members_as_percent_of_their_mean_size": 25.8}, "r²SCAN-D4 against ωB97M-V": {"on_each_member's_sign": {"agree": 3, "disagree": 0}, "on_each_pair's_order": {"agree": 2, "disagree": 1}, "mean_difference": 0.24, "mean_absolute_difference_as_percent_of_the_mean_size": 2.1, "mean_absolute_difference_in_changes_between_members_as_percent_of_their_mean_size": 39.8}, "B2GP-PLYP-D3(BJ) against ωB97M-V": {"on_each_member's_sign": {"agree": 3, "disagree": 0}, "on_each_pair's_order": {"agree": 3, "disagree": 0}, "mean_difference": 0.04, "mean_absolute_difference_as_percent_of_the_mean_size": 0.4, "mean_absolute_difference_in_changes_between_members_as_percent_of_their_mean_size": 2.3}, "CCSD(T) against ωB97M-V": {"on_each_member's_sign": {"agree": 3, "disagree": 0}, "on_each_pair's_order": {"agree": 3, "disagree": 0}, "mean_difference": 0.06, "mean_absolute_difference_as_percent_of_the_mean_size": 0.7, "mean_absolute_difference_in_changes_between_members_as_percent_of_their_mean_size": 13.3}}}, {"quantity": "the threshold at 0 K of dissociative attachment, with the electron on what remains, in eV", "methods_and_checks": ["A threshold is the least energy that an electron has to bring for the parts at rest, with no barrier or resonance calculated, and a negative one means that the step gives out energy. Single points in PySCF, in a triple-zeta basis with diffuse functions (quadruple zeta for CCSD(T)), on ωB97X-D3(BJ) structures, with a shared spin–orbit shift and, unless the value is vertical, zero-point energy. A member may never have been made. Each ion has the lowest form that any start reached. Other isomers weren't searched for, and may lie lower. Thresholds of attachment aren't checked against measurements."], "members": [{"member": "e⁻ + CFBr → CF⁻ + Br", "ωB97M-V": 2.2, "PBE0-D3(BJ)": 2.18, "r²SCAN-D4": 2.14, "B2GP-PLYP-D3(BJ)": 2.13, "CCSD(T)": 2.23}, {"member": "e⁻ + CFClBr → CFCl⁻ + Br", "ωB97M-V": 0.74, "PBE0-D3(BJ)": 0.99, "r²SCAN-D4": 0.93, "B2GP-PLYP-D3(BJ)": 0.81, "CCSD(T)": 0.77}, {"member": "e⁻ + CFCl2Br → CFCl2⁻ + Br", "ωB97M-V": 0.42, "PBE0-D3(BJ)": 0.59, "r²SCAN-D4": 0.46, "B2GP-PLYP-D3(BJ)": 0.48, "CCSD(T)": 0.43}], "agreement": {"margin": 0.05, "all methods": {"on_each_member's_sign": {"agree": 3, "disagree": 0}, "on_each_pair's_order": {"agree": 3, "disagree": 0}}, "PBE0-D3(BJ) against ωB97M-V": {"on_each_member's_sign": {"agree": 3, "disagree": 0}, "on_each_pair's_order": {"agree": 3, "disagree": 0}, "mean_difference": 0.133, "mean_absolute_difference_as_percent_of_the_mean_size": 13.1, "mean_absolute_difference_in_changes_between_members_as_percent_of_their_mean_size": 15.2}, "r²SCAN-D4 against ωB97M-V": {"on_each_member's_sign": {"agree": 3, "disagree": 0}, "on_each_pair's_order": {"agree": 3, "disagree": 0}, "mean_difference": 0.0567, "mean_absolute_difference_as_percent_of_the_mean_size": 8.6, "mean_absolute_difference_in_changes_between_members_as_percent_of_their_mean_size": 14.0}, "B2GP-PLYP-D3(BJ) against ωB97M-V": {"on_each_member's_sign": {"agree": 3, "disagree": 0}, "on_each_pair's_order": {"agree": 3, "disagree": 0}, "mean_difference": 0.02, "mean_absolute_difference_as_percent_of_the_mean_size": 6.0, "mean_absolute_difference_in_changes_between_members_as_percent_of_their_mean_size": 7.9}, "CCSD(T) against ωB97M-V": {"on_each_member's_sign": {"agree": 3, "disagree": 0}, "on_each_pair's_order": {"agree": 3, "disagree": 0}, "mean_difference": 0.0233, "mean_absolute_difference_as_percent_of_the_mean_size": 2.1, "mean_absolute_difference_in_changes_between_members_as_percent_of_their_mean_size": 1.1}}}]}